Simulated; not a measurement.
{"formula": "TiNbMn2", "space_group": "P4/mmm", "property": "magnetic ground state among collinear orders", "method": {"name": "r²SCAN", "program": "dft", "known_error": "On metals of V to Ni other than oxides and halides in our tests, it told rightly whether a magnet has a net moment or is an antiferromagnet in 82 of 96, made strong magnets' net moments 14% too large on average, and gave moments to 13 of 22 that have no magnetic order. Its competing phases and elements may have used any of our builds. Put on one zero, their energies agreed within 0.13 meV per atom in nine of ten, but about one magnetic run in fifty ended in another state."}, "notes": ["The moments are spins alone, and a site's is that within a sphere whose radius is about 0.4 of its atom's shortest bond.", "Moments that are too large can reverse the polarisation's sign, as they do in iron.", "In our tests r²SCAN made most magnetic metals' net moments too large, a few by over half. A weak moment can be several times too large, and even a large one may not be real."], "caution": "Some of these results are doubtful; see the notes after them.", "structure": {"cell": {"a": 4.264, "c": 3.021}, "sites": [["Ti", "1a", 0, 0, 0], ["Nb", "1c", 0.5, 0.5, 0], ["Mn", "2e", 0, 0.5, 0.5]], "relaxed_in": "r²SCAN", "starting_structure": "a calculated one from the Open Quantum Materials Database"}, "values": {"magnetic_order": "ferrimagnetic", "kind_of_order_is_decided_in_this_method": true, "net_moment_μB_per_formula_unit": 0.62, "magnetisation_T": 0.13, "site_moments_μB": {"Ti": -0.45, "Nb": -0.34, "Mn": 0.86}, "spin_polarisation_at_fermi_level_percent": -52, "list_of_orders": [{"order": "the ground state's order (spins opposed in all of the Mn–Ti pairs at 2.61 Å)", "energy_meV_per_magnetic_atom": 0}, {"order": "no moments", "energy_meV_per_magnetic_atom": 27}]}, "ground_state": {"method": "r²SCAN", "program": "dft", "energy_above_hull_meV_per_atom": 44}, "notes_on_the_results": {"notes": ["By their coarse meshes of k-points, the list's energies can be several meV off.", "The polarisation is averaged over about 0.1 eV, and is negative since it favours the minority spin.", "Another structure of this formula, one built by analogy with a form of TiTaMn₂, in space group Fm-3m, lies 9 meV per atom below the crystal.", "Spins are opposed in all of the Mn–Ti pairs at 2.61 Å and in none of the Mn–Mn pairs at 3.02 Å.", "This is the lowest state found from 19 collinear starts. The list's distances and energies, per Ti or Mn atom, are from rougher runs with fewer k-points, on the structure relaxed from parallel spins. Some spins of a parallel start turned over by themselves, so there is no relaxed parallel state to compare with."]}}